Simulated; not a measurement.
{"formula": "Rb3Li2HgF8", "space_group": "P-3m1", "property": "electric field gradients and quadrupole couplings", "method": {"name": "r²SCAN", "program": "dft", "known_error": "These runs use the DFT code's usual PAW data, as the ground state did."}, "notes": ["The gradients are for atoms at rest. Vzz is the tensor's principal value of largest size. A coupling is the size of eQVzz/h, for the isotope's tabulated quadrupole moment Q (Stone, IAEA, INDC(NDS)-0833, 2021). A site's number counts its element's sites in the structure's order.", "Spin–orbit coupling is left out, which can move the gradients at and beside Hg. In our tests it moved some heavy elements' by next to nothing, and Bi's in Bi₂Se₃ by over half.", "We haven't compared a gradient at Hg with measurement, so the known error doesn't cover it.", "The gradients are those of the magnetic state, whose order, uneven filling of the orbitals or slight distortion can give a site a gradient or an asymmetry that the structure's symmetry forbids. Where it makes a site's atoms differ, the largest is given. An NQR line leaves out the hyperfine field of that order, which would split it.", "The remaining notes are on the crystal's structure and ground state.", "Without a U, r²SCAN can turn an insulating oxide or halide with moments into a metal.", "r²SCAN can give a metal moments that are too large, or that the real one lacks, and can choose the wrong order."], "caution": "Some of these results are doubtful; see the notes after them.", "structure": {"cell": {"a": 5.95, "c": 7.766}, "sites": [["Rb", "1a", 0, 0, 0], ["Rb", "2d", "1/3", "2/3", 0.3368], ["Li", "2d", "1/3", "2/3", 0.7764], ["Hg", "1b", 0, 0, 0.5], ["F", "2d", "1/3", "2/3", 1], ["F", "6i", 0.1699, 0.8301, 0.6719]], "relaxed_in": "r²SCAN", "starting_structure": "a calculated one from the Alexandria database"}, "values": {"sites": {"Rb1": {"Vzz_1e21_V_per_m2": -1.0, "asymmetry": 0.0, "isotope": "87Rb", "quadrupole_coupling_size_MHz": 3.21, "highest_NQR_line_MHz": 1.61}, "Rb2": {"Vzz_1e21_V_per_m2": -3.13, "asymmetry": 0.0, "isotope": "87Rb", "quadrupole_coupling_size_MHz": 10.1, "highest_NQR_line_MHz": 5.05}, "Li": {"Vzz_1e21_V_per_m2": -0.18, "asymmetry": 0.0, "isotope": "7Li", "quadrupole_coupling_size_MHz": 0.179, "highest_NQR_line_MHz": 0.089}, "Hg": {"Vzz_1e21_V_per_m2": -4.81, "asymmetry": 0.0, "Vzz_axis": "along c", "isotope": "201Hg", "quadrupole_coupling_size_MHz": 45.0, "highest_NQR_line_MHz": 22.5}, "F1": {"Vzz_1e21_V_per_m2": -3.84, "asymmetry": 0.0}, "F2": {"Vzz_1e21_V_per_m2": 11.6, "asymmetry": 0.0}}}, "ground_state": {"method": "r²SCAN", "program": "dft", "energy_above_hull_meV_per_atom": 64, "magnetic_order": "ferromagnetic"}, "notes_on_the_results": {"notes": ["At Rb1, Rb2, Li, F1 and F2, a coarser mesh of k-points may change the gradient by up to a quarter, or by 0.04 × 10²¹ V/m² where it is small.", "The remaining notes are on the crystal's structure and ground state.", "The Hg ions lie on a symmetry axis and, by a rough count from the net moment, may have their d level partly filled. Uniform strains that split it led to no clearly lower state, but no run started from a Jahn–Teller distortion that alternates from ion to ion. So r²SCAN could have missed a gap that needs such a distortion, or an order of the orbitals or charges.", "The ground state's Fermi level lies less than 0.1 eV below a gap of about 4.4 eV, with 1 hole between them for every 14 atoms."]}, "run_times": {"this_property": ["r²SCAN single point with electric field gradients (14 atoms, 972 k-points, spin-polarised): 4.7 min on 4 vCPUs (Intel Xeon).", "r²SCAN single point with electric field gradients on a coarser k-mesh as a check (14 atoms, 525 k-points, spin-polarised): 51 s on 4 vCPUs (Intel Xeon).", "Together these used 22 vCPU-minutes."]}}